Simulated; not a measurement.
{"material": "amorphous Si₇₅B₁₆Zr₉ oxynitride with 25% N", "family": "silicate glasses and oxynitrides", "design": {"base": "Si", "second": "B", "second_percent": 16, "third": "Zr", "third_percent": 9, "fourth": null, "fourth_percent": 0, "nitrogen": 25}, "nominal_atomic_percent": {"B": 5.91, "N": 15.76, "O": 47.29, "Si": 27.71, "Zr": 3.33}, "method": "The learned potential PET-MAD-S 1.6 cooled 6 melts of about 102 atoms (starting temperature 4100 to 4400 K) at 110 to 120 K/ps, with its pressure corrected to DFT's, to 45% of their starting temperature, and then to 300 K in a few ps. r²SCAN+rVV10 then relaxed each glass's atoms and volume at 0 K. Springs kept the hot anions from pairing. So fast a quench leaves more disorder than a real glass has, and the composition may really crystallise or unmix. VASP then calculated the cells in r²SCAN+rVV10 at one k-point, without spin. A cell counts as relaxed if no force is over 0.15 eV/Å. A learned potential proposes how the ions follow a strain or a field, and directions in which it slides are pinned. That can leave one cell's modulus a fifth too high. The moduli are Voigt's averages, an upper bound. Neighbours are counted within 1.32 times the cation's usual distance to its three nearest anions, and their means are over the cations. The mean bond length averages each kind of bond's median. The formation energy is from the elements' crystals and molecules, whose runs had their own cutoff and k-meshes, with no correction. The electrons' responses are plain r²SCAN's. The spectrum is of independent electrons on a finer mesh, with the empty bands raised by HSE06's shift. Tauc's line is fitted where α is 30,000 to 200,000 per cm, and no gap is given where it ends well below the cells' lowest transitions. The index is at 633 nm, from ε∞ in a finite field, with that spectrum's dispersion.", "check_against_measurements": {"summary": "Against measurements on dense films and bulk glasses of oxides and oxynitrides, this method's mean error, and its root-mean-square error in a change, were: density 1% low and 5% (45 cases); Young's modulus 18% low and 21% (29 cases); index 1% high and 3% (34 cases); dielectric constant κ 3% low and 37% (76 cases); Tauc gap 13% low and 23% (31 cases, and 1 with no value). Over amorphous materials of all sorts, they were 1% high and 2% for 50 bond lengths, and 1% high and 13% for 53 coordination numbers. No formation energy or thermal conductivity was compared.", "properties": {"density": {"bar": "met", "least_change_taken_as_resolved": "12%"}, "Young's modulus": {"bar": "missed, with an error in a change of 21% (23% among films), against a bar of 11% and 64% for predicting no change", "least_change_taken_as_resolved": "26%"}, "refractive index": {"bar": "missed, with an error in a change of 4.1% among films, against a bar of 3.5% and 19% for predicting no change", "least_change_taken_as_resolved": "7%"}, "dielectric constant κ": {"bar": "missed, with an error in a change of 37% (45% among films), against a bar of 15% and 90% for predicting no change", "least_change_taken_as_resolved": "45%"}, "Tauc gap": {"bar": "missed, with an error in a change of 23%, against a bar of 9% and 39% for predicting no change", "least_change_taken_as_resolved": "26%"}, "mean bond length": {"bar": "missed, with an error in a change of 2.7% among films, against a bar of 2% and 22% for predicting no change", "least_change_taken_as_resolved": "4%"}, "mean coordination number": {"bar": "missed, with an error in a change of 13% (15% among films), against a bar of 10% and 69% for predicting no change", "least_change_taken_as_resolved": "17%"}}}, "caution": "Some of these results are doubtful; see the notes after them.", "density_g_per_cm3": {"mean": 2.68, "standard_error": 0.042, "cells": 6}, "youngs_modulus_gpa": {"mean": 102.413, "standard_error": 3.872, "cells": 5}, "refractive_index": {"mean": 1.664, "standard_error": 0.004, "cells": 4}, "static_dielectric_constant": {"mean": 5.547, "standard_error": 0.025, "cells": 4}, "tauc_gap_ev": {"mean": 4.587, "standard_error": 0.309, "cells": 4}, "mean_coordination": {"mean": 3.96, "standard_error": 0.022, "cells": 6}, "mean_bond_length_angstrom": {"mean": 1.68, "standard_error": 0.005, "cells": 6}, "formation_energy_ev_per_atom": {"mean": -2.416, "standard_error": 0.009, "cells": 6}, "reuss_lower_bound_on_youngs_modulus_gpa": 93.945, "neighbours": {"B": {"N": {"number": 1.222, "median_distance_angstrom": 1.445}, "O": {"number": 1.722, "median_distance_angstrom": 1.369}}, "N": {"B": {"number": 0.458, "median_distance_angstrom": 1.445}, "Si": {"number": 2.146, "median_distance_angstrom": 1.727}, "Zr": {"number": 0.438, "median_distance_angstrom": 2.186}}, "O": {"B": {"number": 0.215, "median_distance_angstrom": 1.369}, "Si": {"number": 1.635, "median_distance_angstrom": 1.626}, "Zr": {"number": 0.229, "median_distance_angstrom": 2.046}}, "Si": {"N": {"number": 1.219, "median_distance_angstrom": 1.727}, "O": {"number": 2.787, "median_distance_angstrom": 1.626}}, "Zr": {"N": {"number": 2.1, "median_distance_angstrom": 2.186}, "O": {"number": 3.3, "median_distance_angstrom": 2.046}}}, "spectrum": {"note": "Near and below the gap it includes the defect states that so fast a quench leaves.", "photon_energy_ev": [3.6, 4.1, 4.6, 5.1, 5.6, 6.1, 6.6, 7.1, 7.6], "epsilon_2": [0.0, 0.0, 0.035, 0.101, 0.272, 0.382, 0.749, 0.823, 1.056]}, "notes_on_the_results": {"known_limit": "Over the 6 cells of amorphous Si₇₅B₁₆Zr₉ oxynitride with 25% N, 3 of the 36 B atoms have only two neighbours. The learned potential's fast quench often leaves such atoms, so boron's coordination here, and the properties that depend on it, needn't be a real glass's.", "remarks": ["Cell 3 gave no elastic constants. They came out unstable, which this method's noise can cause.", "HSE06's highest filled and lowest empty levels at Γ, which may be a defect's, lie 4.88, 4.43, 3.10, 4.29 eV apart in the cells. It puts the six levels on each side of the gap 1.06 eV further apart, on average, than r²SCAN does.", "Tauc's line is fitted to the cells' mean r²SCAN spectrum of independent electrons, raised by that much, where α is 30,000 to 200,000 cm⁻¹. α first reaches 10,000 cm⁻¹ at 4.90 eV and 100,000 cm⁻¹ at 6.50 eV.", "The cells' own indices are 1.657, 1.668, 1.657, 1.674, and those cells' mean density is 2.654 g/cm³."]}, "run_times": ["melt and quench on the learned potential PET-MAD-S 1.6 (with VASP's single points, to correct its pressure), 6 runs (100 to 103 atoms): 4,434 to 6,835 s each on 4 vCPUs (AMD EPYC).", "r²SCAN+rVV10 relaxation in VASP, 6 runs (100 to 103 atoms): 289 to 398 s each on 16 vCPUs (AMD EPYC).", "r²SCAN response to a field in VASP, 4 runs (100 to 103 atoms): 878 to 1,930 s each on 16 vCPUs (AMD EPYC, Intel Xeon).", "r²SCAN+rVV10 force constants in VASP, 4 runs (100 to 103 atoms): 470 to 841 s each on 16 vCPUs (AMD EPYC, Intel Xeon).", "r²SCAN+rVV10 elastic constants in VASP, 5 runs (100 to 103 atoms): 698 to 1,059 s each on 16 vCPUs (AMD EPYC, Intel Xeon).", "HSE06 levels in VASP, 4 runs (100 to 103 atoms): 146 to 189 s each on 16 vCPUs (AMD EPYC, Intel Xeon).", "r²SCAN optical spectrum in VASP, 4 runs (100 to 103 atoms): 426 to 662 s each on 16 vCPUs (AMD EPYC, Intel Xeon).", "r²SCAN response to a field in VASP (again, by damped steps, as the Born charges had missed their sum rule) (100 atoms): 1,940 s on 16 vCPUs (AMD EPYC).", "r²SCAN+rVV10 elastic constants in VASP, with no result: 684 s on 16 vCPUs (Intel Xeon)."]}